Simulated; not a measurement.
{"formula": "HfS2", "space_group": "P-3m1", "property": "point defect", "of": {"defect": "Zr on Hf's site"}, "method": {"name": "r²SCAN+rVV10 supercell at one k-point, searched from several starting structures in PBEsol, corrected for its size, and set against HSE06's band edges", "program": "VASP 6.6.1, with our DFT code for the band edges and the permittivity, and pydefect 0.10.1 for the correction", "known_error": "This sort of defect wasn't checked systematically, but donors' levels deeper than 0.1 eV were 0.4 eV from measured ones on average, and anion vacancies' 0.6 eV; formation energies were 0.5 eV off for Schottky and Frenkel pairs, nearly all in halides, and a like calculation of neutral oxygen vacancies was 0.8 eV off."}, "notes": ["Charges from +2 to −2 were calculated, in a supercell of 54 atoms whose images lie 10.9 Å apart. There, at one mean-value k-point, away from Γ, VASP relaxed 14 defect structures with PBEsol, and then, with r²SCAN+rVV10, the best at each charge that the defect held. A relaxation stops, often at its first step in the second functional, once it is predicted to gain under 4 meV more in the first or 8 meV in the second, and that gain is counted. One that runs out of steps may have up to 50 meV left. The size correction (after Kumagai and Oba) uses a static permittivity of 5 to 36 by axis.", "Where Zr has a partly filled d or f shell, its levels are less sure, since r²SCAN misplaces such a shell.", "An electron that might trap itself beside it wasn't sought. Only the nearest neighbours are listed, so longer bonds may be left out.", "The remaining notes are on the crystal's structure and ground state.", "A crystal with this formula and space group has been made, but this one began from another, predicted structure, and needn't have the same arrangement of atoms.", "The gap in r²SCAN+rVV10 is typically 20 to 30% too narrow, by our tests."], "caution": "Some of these results are doubtful; see the notes after them.", "values": {"host_band_gap_eV": 1.86, "stable_charges": [0], "transition_levels": [], "formation_energy_with_fermi_level_at_valence_band_top_eV": {"0": 0.04}, "formation_energy_with_fermi_level_in_mid_gap_eV": 0.04, "growth_for_these_energies": {"favours_the_defect": "most", "chemical_potentials_from_elements_at_0_K_eV": {"Zr": -2.79, "Hf": -2.82}, "in_equilibrium_with": ["solid ZrS₂ from the Materials Project"]}}, "structure": {"cell": {"a": 3.63, "c": 5.88}, "sites": [["Hf", "1a", 0, 0, 0], ["S", "2d", "1/3", "2/3", 0.2446]], "relaxed_in": "r²SCAN+rVV10", "starting_structure": "a guess, made by putting other elements into another crystal's structure, and relaxing or resizing it with learned potentials"}, "ground_state": {"method": "r²SCAN+rVV10", "program": "our DFT code", "energy_above_hull_meV_per_atom": 0, "magnetic_order": "none"}, "notes_on_the_results": {"notes": ["Aligned by the mean electrostatic potential, HSE06's valence-band top lies 0.30 eV below r²SCAN+rVV10's, and its conduction-band bottom 0.20 eV above r²SCAN+rVV10's, whose gap is 1.35 eV with the supercell's settings. These values leave out spin–orbit coupling, which hardly changes the ground state's gap. Unless it is said below, a deep level stays put while those edges move, so its depth changes by that edge's shift.", "The defect is neutral at every Fermi level, with no level in the gap.", "At a charge of 0, it has 6 S at 2.57 Å, where Hf had 6 S at 2.54 Å.", "With the Fermi level at the valence-band top, the formation energy is 1.52 eV at a charge of +2. By these runs that charge is never stable, and in a larger cell the defect may not keep it.", "The remaining notes are on the crystal's structure and ground state.", "The crystal's relaxation began in space group P-3m1 with 9 atoms in the primitive cell, and ended within 0.03 Å of a smaller cell in that group.", "Only estimates put some other structures of this formula higher, so one may still be lower. They rest on stored DFT results in our DFT code's r²SCAN, shifted by a fit to the scale of our DFT code's r²SCAN+rVV10. Only the shift depends on structures that a learned potential relaxed."]}, "run_times": {"this_property": ["Our DFT code, r²SCAN single point, 2 runs (3 atoms): 4 s (196 k-points) and 5 s (700 k-points) on 4 vCPUs (AMD EPYC).", "Our DFT code, r²SCAN single point with band energies, 3 runs (3 atoms): from 6 s (196 k-points, bands at 119 k-points) to 6 s (320 k-points, bands at 4 k-points) on 4 vCPUs (AMD EPYC), summing to 18 s.", "Our DFT code, HSE06 single point with band energies (3 atoms, 288 k-points, bands at 4 k-points): 49 s on 16 vCPUs (Intel Xeon).", "Our DFT code, r²SCAN DFPT Γ-point phonons, permittivity and Born charges with their ground state (3 atoms, 288 k-points, further k-points of its own for the field's response): 27 s on 4 vCPUs (AMD EPYC).", "pydefect, finite-size charge corrections, 16 runs: 2 to 4 s each on 4 vCPUs, summing to 51 s.", "Its runs, timed or not, include those on the perfect crystal, and any on an element, but not those behind its hull of competing phases."]}}